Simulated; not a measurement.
{"formula": "HoCoGe", "space_group": "Pnma", "property": "Raman spectrum", "method": {"name": "harmonic modes at Γ, from force constants by displacements in r²SCAN", "program": "Our DFT code, with our own scripts for the modes and their symmetries", "known_error": "In our tests on 8 metals, half of 23 measured Raman lines were met within 2.1%, but three were 13 to 15% off."}, "notes": ["Only a few kinds of bond are examined in naming a mode's motion, so it may also stretch others.", "The lines' areas aren't calculated.", "Scattering by magnons is left out.", "The k-points can move a metal's low modes far: in our tests a denser mesh raised one by half in one metal, and made a large imaginary one real in another.", "Our tests of these vibrations against measurement had no crystal with a partly filled 4f shell in the core.", "The remaining notes are on the crystal's structure and ground state.", "A real form can lie above another if it is made at high pressure or temperature. DFT can also misrank two forms, as r²SCAN puts rutile above anatase, and hcp Co above bcc.", "Ho is calculated as trivalent, with its 4f electrons held in the core, so their moment and levels are left out. Its PAW file is pslibrary's, regenerated with an added f projector that was set by agreement with VASP.", "r²SCAN puts the magnetic metals Cr, Fe and Co too low in energy beside many of their compounds, so one that has been made can seem unstable, most of all where that element is among its competing phases.", "A non-collinear magnetic order, of which none was calculated, may be lower.", "r²SCAN can give a metal moments that are too large, or that the real one lacks, and can choose the wrong order."], "caution": "Some of these results are doubtful; see the notes after them.", "structure": {"cell": {"a": 6.918, "b": 4.258, "c": 7.064}, "sites": [["Ho", "4c", 0.0178, 0.25, 0.2016], ["Co", "4c", 0.3416, 0.25, 0.9315], ["Ge", "4c", 0.2028, 0.25, 0.6021]], "relaxed_in": "r²SCAN", "starting_structure": "a calculated one from the Materials Project"}, "values": {"lines_allowed_by_symmetry": 18, "strongest_line_cm-1": null, "strongest_line_percent_of_area": null, "strongest_line_efficiency_1e-9_per_cm_per_sr": null, "total_efficiency_1e-9_per_cm_per_sr": null, "lines": [{"frequency_cm-1": 83, "symmetry": "B2g", "kinetic_energy_and_motion": "Ho 77%, Co 16%"}, {"frequency_cm-1": 87, "symmetry": "Ag", "kinetic_energy_and_motion": "Ho 85%"}, {"frequency_cm-1": 98, "symmetry": "B1g", "kinetic_energy_and_motion": "Ho 79%, Ge 17%"}, {"frequency_cm-1": 99, "symmetry": "B3g", "kinetic_energy_and_motion": "Ho 58%, Co 35%"}, {"frequency_cm-1": 100, "symmetry": "Ag", "kinetic_energy_and_motion": "Ho 89%"}, {"frequency_cm-1": 124, "symmetry": "B2g", "kinetic_energy_and_motion": "Ho 94%"}, {"frequency_cm-1": 129, "symmetry": "Ag", "kinetic_energy_and_motion": "Ge 49%, Co 42%"}, {"frequency_cm-1": 142, "symmetry": "B1g", "kinetic_energy_and_motion": "Co 84%"}, {"frequency_cm-1": 144, "symmetry": "B2g", "kinetic_energy_and_motion": "Co 65%, Ge 32%"}, {"frequency_cm-1": 144, "symmetry": "B3g", "kinetic_energy_and_motion": "Ho 40%, Co 35%, Ge 25%"}, {"frequency_cm-1": 147, "symmetry": "Ag", "kinetic_energy_and_motion": "Co 74%, Ge 23%"}, {"frequency_cm-1": 170, "symmetry": "B2g", "kinetic_energy_and_motion": "Co 71%, Ge 21%"}, {"frequency_cm-1": 184, "symmetry": "B2g", "kinetic_energy_and_motion": "Ge 60%, Co 26%; stretches Co–Ge"}, {"frequency_cm-1": 189, "symmetry": "Ag", "kinetic_energy_and_motion": "Ge 51%, Co 39%; stretches Co–Ge"}, {"frequency_cm-1": 200, "symmetry": "B2g", "kinetic_energy_and_motion": "Ge 79%, Co 17%; stretches Co–Ge"}, {"frequency_cm-1": 213, "symmetry": "Ag", "kinetic_energy_and_motion": "Ge 57%, Co 39%; stretches Co–Ge"}, {"frequency_cm-1": 216, "symmetry": "B3g", "kinetic_energy_and_motion": "Ge 68%, Co 30%; stretches Co–Ge"}, {"frequency_cm-1": 221, "symmetry": "B1g", "kinetic_energy_and_motion": "Ge 78%; stretches Co–Ge"}], "optical_modes_by_where_symmetry_allows_them": {"Raman": "6Ag + 3B1g + 6B2g + 3B3g", "infrared": "5B1u + 2B2u + 5B3u", "neither Raman nor infrared": "3Au"}}, "ground_state": {"method": "r²SCAN", "program": "our DFT code", "energy_above_hull_meV_per_atom": 10, "magnetic_order_without_4f_moments": "antiferromagnetic"}, "notes_on_the_results": {"notes": ["In r²SCAN the crystal has no gap, so any laser would be in resonance.", "A separate calculation of its harmonic spectrum, by frozen waves, found no imaginary mode at its own wavevectors.", "The remaining notes are on the crystal's structure and ground state.", "The crystal lies 10 meV per atom above another structure of this formula, one built by analogy with a form of CeCoGe, in space group P4/nmm."]}, "run_times": {"this_property": ["Our DFT code, r²SCAN finite-difference Γ-point phonons with their ground state (12 atoms, 400 k-points, spin-polarised): 20 min on 16 vCPUs (AMD EPYC)."]}}